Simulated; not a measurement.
{"material": "amorphous SiO₂/largely crystalline HfO₂ with an oxide layer of 50% V and 50% Zr", "family": "dipole layers between amorphous silica and largely crystalline hafnia", "design": {"dopant": "V", "codopant": "Zr", "share": 50}, "added_cations_1e14_per_cm2": {"V": 3.63, "Zr": 3.63}, "method": "Learned potentials made this structure. NEP89 quenched the two films, and PET-MAD relaxed them, and then, with every mass set to 25 u, melted the middle of the stack at 5000 K, held it at 3200 K for 4.5 ps, cooled it to 1400 K in 9 ps and then to 100 K, and relaxed it. r²SCAN at 500 eV (PAW, Γ point, dipole correction) then relaxed it for up to 12 steps, towards 0.12 eV/Å. Atoms tagged 0 stayed where the potentials put them, and those tagged 2 moved as one body. The undoped stacks' and crystalline oxides' values were calculated beforehand in the DFT code, with the same PAW files. A threshold shift is the vacuum step of a blank, which is the same stack with a layer of HfO₂, less this stack's.", "check_against_measurements": "This method missed its check: for six elements, differences between mean shifts were 0.32 V off, where 0.25 was allowed and predicting no change gives 0.44. That supports a large change's direction, and not its size. The other quantities are unchecked. No measured shift was compared for V. No measured shift was compared for Zr.", "limits": "There is no silicon channel, gate metal or fixed charge, and the layer was put at the interface by hand. The potentials have no explicit long-range electrostatics. PET-MAD's energies favour large dipoles more than r²SCAN's do, so it probably exaggerates differences between layers. The slab's free faces can set its gap. The melt's height is fixed by an assumed volume for each oxide, which the added thickness mostly repeats.", "note": "This is one small glass. Its step scatters from glass to glass by 0.6 to 1.2 V, depending on the layer, so only the mean of many is a prediction. A state's shares are as the DFT code divides it among the atoms, and another division would give other shares.", "zero_of_the_shifts": "The blank only adds HfO₂ to HfO₂, which should shift nothing, yet its vacuum step lies 0.26 ± 0.05 V from that of the stack with no layer, for an unknown cause. So the zero of these shifts is unsure by about that much, and those from the blank were mostly more negative than the measured ones. This layer's mean shift is negative from the blank and positive from the stack with no layer, so the calculation doesn't show which way it moves a threshold.", "threshold_shift_of_all_cells_V": {"mean": -0.211, "standard_error": 0.069, "cells": 127, "mean_from_the_stack_with_no_layer": 0.052}, "r2SCAN": {"vacuum_step_hafnia_less_silica_eV": -1.383, "slab_gap_eV": 1.921, "highest_filled_state_shares": {"O": 0.95, "Si": 0.0, "Hf": 0.05, "V": 0.0, "Zr": 0.0}, "lowest_empty_state_shares": {"O": 0.23, "Si": 0.0, "Hf": 0.01, "V": 0.75, "Zr": 0.01}, "threshold_shift_V": 0.088, "largest_force_left_eV_per_angstrom": 0.119, "dopants": {"V": {"effective_coordination_number": 3.86, "oxygen_bond_angstrom": 1.723, "share_of_its_oxygens_on_Si": 0.0, "share_of_its_oxygens_on_Hf": 0.6}, "Zr": {"effective_coordination_number": 5.32, "oxygen_bond_angstrom": 2.064, "share_of_its_oxygens_on_Si": 0.25, "share_of_its_oxygens_on_Hf": 0.45}}, "Si_O_Si_bridges": 44, "oxygens_on_one_Si": 8, "O_O_bonds": 0}, "structure_from_the_learned_potentials": {"cell_angstrom": [10.5, 10.5, 30.0], "elements": "O O Si O O O O Si O O O Si O O O Si O Si Si O O O O O O O Si O Si Si O O O Si O O Si O Si O Si O O O O Si O O Si O Si O O O O Si O O Si O O Si Si O O Si Si O Si Si O O O O Hf O O O O O O O O O Hf Hf O Hf Hf O O Hf O Hf O O O Hf O Hf Hf O O O O O O Hf Hf O O O Hf Hf O O Hf O Hf O O Hf O O O Hf O O O O Hf Hf O Hf O O O Hf O O O O Hf Hf V Zr O O O O Zr O O O O O O V O O O O O V O O Zr Zr V O", "tags": "10001001100001100100101100100110101011111001100111110011100001001111001122121112221222121112211211212121222122111212121122221221111222112111212111111111111111111111111111", "positions_angstrom": [[6.363, 9.136, 10.081], [10.329, 9.98, 5.661], [3.38, 1.358, 6.364], [6.757, 5.049, 8.558], [0.632, 9.229, 10.182], [6.169, 8.656, 5.86], [4.841, 9.188, 8.043], [3.628, 9.341, 11.877], [4.225, 4.103, 15.94], [3.032, 5.545, 5.436], [8.821, 7.913, 5.737], [7.364, 7.682, 6.404], [7.902, 3.769, 6.589], [8.296, 7.524, 10.542], [3.323, 1.962, 10.769], [0.332, 0.782, 6.479], [10.494, 8.426, 7.769], [4.204, 2.076, 9.393], [10.331, 9.633, 8.858], [9.469, 2.91, 8.585], [8.938, 4.733, 10.382], [4.723, 3.605, 9.185], [4.595, 6.19, 9.84], [5.42, 0.984, 9.512], [10.488, 4.592, 6.881], [1.016, 7.548, 5.47], [10.078, 3.696, 9.873], [3.54, 8.05, 6.098], [9.413, 3.357, 7.024], [3.676, 6.639, 11.126], [5.65, 1.912, 15.463], [0.295, 0.471, 8.082], [10.409, 2.733, 11.137], [10.304, 8.426, 6.139], [4.392, 7.887, 11.984], [1.853, 0.997, 6.043], [1.145, 8.18, 11.296], [8.115, 5.832, 12.526], [3.374, 1.631, 12.404], [8.077, 3.109, 12.256], [9.619, 2.674, 12.589], [9.912, 2.078, 6.157], [6.963, 6.157, 6.1], [6.312, 4.654, 11.067], [0.859, 4.561, 9.358], [3.625, 4.202, 6.202], [1.872, 6.428, 7.601], [2.18, 7.105, 10.651], [7.712, 8.548, 9.436], [3.718, 9.625, 10.276], [5.563, 4.89, 9.653], [10.148, 3.836, 13.589], [3.558, 1.579, 7.971], [3.666, 2.724, 5.512], [6.544, 9.627, 16.923], [5.087, 9.895, 9.458], [2.072, 9.051, 12.327], [4.324, 0.111, 5.897], [2.386, 6.914, 6.117], [5.187, 4.408, 6.569], [7.48, 7.823, 8.003], [8.762, 7.345, 12.086], [4.714, 9.126, 6.442], [2.556, 3.998, 7.425], [7.973, 8.124, 13.232], [0.398, 4.06, 15.038], [7.835, 4.53, 11.544], [1.951, 1.267, 13.108], [6.7, 4.818, 6.946], [1.29, 4.928, 7.837], [9.993, 4.892, 16.1], [8.76, 9.768, 9.235], [6.461, 5.68, 24.5], [1.211, 8.434, 22.74], [4.725, 0.817, 16.944], [1.202, 5.707, 22.548], [10.361, 1.545, 19.995], [5.037, 2.379, 19.856], [6.002, 4.528, 14.075], [4.714, 8.436, 22.728], [4.713, 0.461, 22.543], [6.461, 0.43, 24.496], [6.067, 8.545, 14.752], [2.958, 5.682, 24.494], [9.963, 9.554, 23.037], [8.209, 1.717, 24.132], [3.018, 4.474, 20.948], [8.21, 6.966, 24.13], [1.209, 5.8, 20.454], [7.992, 2.468, 19.942], [8.497, 4.894, 18.703], [4.711, 1.719, 24.126], [4.709, 3.185, 22.737], [1.243, 0.041, 20.319], [8.341, 10.252, 18.62], [9.96, 8.119, 24.564], [0.694, 9.748, 15.747], [8.466, 0.586, 20.486], [6.458, 8.122, 24.552], [4.57, 6.026, 20.394], [4.71, 6.971, 24.121], [2.449, 7.753, 16.667], [6.458, 2.872, 24.561], [6.611, 1.609, 17.809], [1.206, 3.182, 22.737], [9.958, 5.677, 24.5], [8.216, 8.431, 22.739], [8.836, 6.272, 17.02], [9.956, 4.301, 23.03], [9.957, 2.87, 24.557], [7.406, 6.196, 15.658], [10.062, 6.881, 20.385], [3.142, 3.256, 19.154], [2.957, 4.302, 23.03], [9.94, 9.749, 20.958], [2.964, 8.121, 24.551], [6.427, 8.683, 18.941], [9.964, 0.429, 24.509], [0.695, 0.877, 14.525], [1.298, 9.639, 18.514], [2.958, 2.871, 24.557], [2.964, 9.554, 23.026], [8.216, 0.456, 22.552], [4.712, 5.706, 22.544], [2.638, 1.575, 20.186], [1.209, 1.718, 24.129], [2.965, 0.43, 24.494], [9.924, 4.39, 20.929], [1.236, 4.209, 18.988], [6.56, 4.718, 20.75], [4.486, 0.54, 20.452], [6.46, 4.303, 23.031], [8.207, 3.178, 22.737], [1.207, 6.968, 24.128], [5.133, 7.543, 17.943], [4.63, 4.71, 18.875], [8.208, 5.706, 22.548], [9.868, 3.325, 19.237], [6.674, 4.011, 16.988], [2.822, 6.9, 20.111], [1.206, 0.459, 22.548], [6.259, 7.286, 20.468], [6.467, 9.554, 23.026], [8.192, 6.192, 20.347], [1.093, 8.68, 17.08], [6.471, 3.561, 19.012], [7.96, 7.381, 18.594], [9.706, 1.228, 13.289], [4.19, 0.18, 12.58], [8.608, 8.296, 16.006], [3.613, 4.723, 13.982], [6.536, 10.079, 20.728], [9.214, 2.15, 17.533], [3.555, 5.426, 12.13], [3.0, 9.695, 20.954], [3.395, 2.077, 17.574], [4.832, 10.171, 18.713], [5.768, 3.62, 15.587], [3.886, 9.924, 15.9], [0.702, 2.52, 15.548], [4.509, 6.586, 14.68], [3.937, 2.879, 13.211], [10.49, 7.442, 17.394], [8.103, 0.941, 17.319], [10.386, 7.488, 12.069], [1.777, 4.812, 14.677], [6.536, 6.597, 14.029], [4.391, 8.02, 16.16], [7.472, 9.317, 15.497], [8.297, 0.445, 15.615]]}, "structure_after_r2SCAN": {"cell_angstrom": [10.5, 10.5, 30.0], "elements": "O O Si O O O O Si O O O Si O O O Si O Si Si O O O O O O O Si O Si Si O O O Si O O Si O Si O Si O O O O Si O O Si O Si O O O O Si O O Si O O Si Si O O Si Si O Si Si O O O O Hf O O O O O O O O O Hf Hf O Hf Hf O O Hf O Hf O O O Hf O Hf Hf O O O O O O Hf Hf O O O Hf Hf O O Hf O Hf O O Hf O O O Hf O O O O Hf Hf O Hf O O O Hf O O O O Hf Hf V Zr O O O O Zr O O O O O O V O O O O O V O O Zr Zr V O", "tags": "10001001100001100100101100100110101011111001100111110011100001001111001122121112221222121112211211212121222122111212121122221221111222112111212111111111111111111111111111", "positions_angstrom": [[6.38, 9.127, 10.083], [10.329, 9.98, 5.661], [3.38, 1.358, 6.364], [6.757, 5.049, 8.558], [0.671, 9.202, 10.155], [6.169, 8.656, 5.86], [4.841, 9.188, 8.043], [3.692, 9.308, 11.875], [4.678, 3.925, 15.914], [3.032, 5.545, 5.436], [8.821, 7.913, 5.737], [7.364, 7.682, 6.404], [7.902, 3.769, 6.589], [8.339, 7.557, 10.548], [3.377, 1.928, 10.77], [0.332, 0.782, 6.479], [10.494, 8.426, 7.769], [4.226, 2.065, 9.382], [10.331, 9.633, 8.858], [9.469, 2.91, 8.585], [8.997, 4.725, 10.366], [4.723, 3.605, 9.185], [4.682, 6.166, 9.906], [5.449, 0.977, 9.482], [10.488, 4.592, 6.881], [1.016, 7.548, 5.47], [10.124, 3.684, 9.849], [3.54, 8.05, 6.098], [9.413, 3.357, 7.024], [3.754, 6.597, 11.183], [6.16, 1.759, 15.322], [0.295, 0.471, 8.082], [10.516, 2.707, 11.069], [10.304, 8.426, 6.139], [4.443, 7.863, 12.015], [1.853, 0.997, 6.043], [1.236, 8.161, 11.249], [8.234, 5.848, 12.473], [3.482, 1.568, 12.393], [8.248, 3.111, 12.284], [9.788, 2.607, 12.536], [9.912, 2.078, 6.157], [6.963, 6.157, 6.1], [6.401, 4.572, 11.07], [0.89, 4.57, 9.355], [3.625, 4.202, 6.202], [1.872, 6.428, 7.601], [2.278, 7.07, 10.656], [7.726, 8.554, 9.429], [3.751, 9.603, 10.277], [5.61, 4.851, 9.681], [10.394, 3.71, 13.564], [3.558, 1.579, 7.971], [3.666, 2.724, 5.512], [7.257, 9.618, 16.762], [5.11, 9.889, 9.452], [2.123, 9.044, 12.303], [4.324, 0.111, 5.897], [2.386, 6.914, 6.117], [5.187, 4.408, 6.569], [7.48, 7.823, 8.003], [8.889, 7.356, 12.049], [4.714, 9.126, 6.442], [2.556, 3.998, 7.425], [8.218, 8.162, 13.262], [0.717, 3.819, 14.982], [7.928, 4.495, 11.546], [2.062, 1.231, 13.092], [6.7, 4.818, 6.946], [1.29, 4.928, 7.837], [10.396, 4.644, 16.104], [8.767, 9.78, 9.237], [7.137, 5.525, 24.402], [1.887, 8.279, 22.641], [5.356, 0.633, 16.853], [1.879, 5.551, 22.45], [11.012, 1.392, 19.891], [5.69, 2.24, 19.793], [6.344, 4.383, 13.992], [5.391, 8.28, 22.629], [5.39, 0.305, 22.444], [7.138, 0.274, 24.397], [6.459, 8.322, 14.915], [3.635, 5.526, 24.396], [10.64, 9.398, 22.939], [8.886, 1.562, 24.034], [3.683, 4.313, 20.846], [8.886, 6.81, 24.031], [1.871, 5.624, 20.35], [8.638, 2.311, 19.863], [9.073, 4.695, 18.622], [5.387, 1.563, 24.028], [5.386, 3.029, 22.639], [1.899, -0.107, 20.219], [8.905, 10.011, 18.571], [10.637, 7.963, 24.466], [1.171, 9.528, 15.637], [9.128, 0.431, 20.39], [7.135, 7.966, 24.453], [5.24, 5.883, 20.293], [5.387, 6.815, 24.023], [2.867, 7.495, 16.663], [7.135, 2.716, 24.463], [7.249, 1.461, 17.691], [1.883, 3.026, 22.638], [10.634, 5.521, 24.402], [8.893, 8.275, 22.641], [9.288, 6.067, 16.94], [10.632, 4.145, 22.931], [10.634, 2.714, 24.459], [7.823, 5.986, 15.611], [10.708, 6.684, 20.263], [3.799, 3.11, 19.058], [3.634, 4.147, 22.931], [10.609, 9.602, 20.865], [3.64, 7.965, 24.452], [7.088, 8.563, 18.888], [10.64, 0.273, 24.41], [0.763, 0.654, 14.431], [1.822, 9.482, 18.408], [3.635, 2.715, 24.458], [3.64, 9.398, 22.927], [8.893, 0.3, 22.453], [5.388, 5.55, 22.446], [3.294, 1.426, 20.089], [1.885, 1.562, 24.03], [3.642, 0.274, 24.395], [10.597, 4.202, 20.824], [1.886, 4.044, 18.877], [7.208, 4.57, 20.664], [5.138, 0.405, 20.37], [7.137, 4.147, 22.933], [8.884, 3.022, 22.639], [1.884, 6.812, 24.03], [5.734, 7.429, 17.944], [5.292, 4.562, 18.777], [8.884, 5.55, 22.449], [10.512, 3.161, 19.134], [7.191, 3.832, 16.876], [3.477, 6.738, 20.04], [1.883, 0.304, 22.449], [6.917, 7.159, 20.417], [7.144, 9.398, 22.928], [8.823, 6.023, 20.273], [1.546, 8.512, 16.996], [7.12, 3.388, 18.916], [8.537, 7.18, 18.515], [9.842, 1.122, 13.125], [4.296, 0.122, 12.574], [9.094, 8.043, 15.808], [3.932, 4.571, 13.984], [7.2, 9.914, 20.669], [9.819, 1.825, 17.506], [3.658, 5.386, 12.196], [3.658, 9.548, 20.846], [4.059, 1.896, 17.512], [5.539, 10.047, 18.644], [6.219, 3.465, 15.506], [4.382, 9.707, 15.996], [0.941, 2.27, 15.459], [4.854, 6.408, 14.697], [4.184, 2.759, 13.178], [10.908, 7.31, 17.289], [8.683, 0.661, 17.204], [10.5, 7.432, 12.016], [2.112, 4.552, 14.678], [6.834, 6.462, 14.076], [4.796, 7.803, 16.237], [8.046, 9.121, 15.263], [9.065, 0.196, 15.461]]}, "run_times": ["melt and quench of 2 cells with the learned potential PET-MAD, 64 runs (170 atoms): 2,926 to 6,431 s each on 4 vCPUs (AMD EPYC, Intel Xeon).", "r²SCAN relaxation, 128 runs (170 atoms): 110 to 1,240 s each on 16 vCPUs (AMD EPYC, Intel Xeon).", "HSE06 single point, 3 runs (170 atoms): 637 to 2,384 s each on 16 vCPUs (AMD EPYC, Intel Xeon)."]}